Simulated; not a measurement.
{"formula": "Ra3Np2N6", "space_group": "I4/mmm", "property": "Bader charges", "method": {"name": "r²SCAN, with Bader's analysis of the density", "program": "our DFT code", "known_error": "In our tests on over 100 crystals, our DFT code's and VASP's mean charges of an element differed by 0.01 e in the median, and by about 0.3 e at most, in perchlorates, where our DFT code's match a calculation with all the electrons."}, "notes": ["Sites are numbered by element in the order of the structure's list, and are given only where an element's atoms differ by 0.05 e or more.", "A Bader charge is not an oxidation state: in a salt it's usually smaller, and in an alloy it also counts how the atoms share the space.", "Our own script averages the atoms' charges, and gives any maximum of the density on a bond between two like atoms of a non-metal or metalloid to those atoms.", "Electrons between the atoms, as in an electride, count as an atom's unless the density has a maximum there.", "The values leave out spin–orbit coupling.", "The remaining notes are on the crystal's structure and ground state.", "Nearly all the compounds of Ra from which the hull is built are copies of like elements' compounds, so a missing competing phase is likelier than usual.", "A partly filled 5f shell has several states in r²SCAN, and a calculation can end in one that is up to 0.1 eV per atom above the lowest, with another gap and another ranking of the magnetic orders. In our tests, r²SCAN's volumes for metals with moments on uranium, plutonium or americium ran from 6% too small to 15% too large.", "The ground state's moments on neptunium are the spins alone, without the orbital moments that spin–orbit coupling brings. The real moments on neptunium, and their order, may be quite different, and in many such metals they vanish.", "DFT can miss strong correlation in the 5f bands of neptunium, so the real states at the Fermi level may be quite different.", "r²SCAN can give a metal moments that are too large, or that the real one lacks, and can choose the wrong order."], "structure": {"cell": {"a": 4.335, "c": 23.081}, "sites": [["Ra", "2a", 0, 0, 0], ["Ra", "4e", 0, 0, 0.1865], ["Np", "4e", 0, 0, 0.4024], ["N", "4e", 0, 0, 0.3167], ["N", "8g", 0, 0.5, 0.091]], "relaxed_in": "r²SCAN", "starting_structure": "a guess, made by putting other elements into another crystal's structure, with its cell estimated from like compounds, by learned potentials and a fit to DFT's volumes"}, "values": {"mean_charges_e": {"Ra": 1.47, "Np": 2.08, "N": -1.43}, "charges_of_unlike_sites_e": {"Ra1": 1.42, "Ra2": 1.5, "N1": -1.47, "N2": -1.41}, "mean_basin_volumes_Å3": {"Ra": 28.5, "Np": 18.3, "N": 15.8}}, "ground_state": {"method": "r²SCAN", "program": "our DFT code", "energy_above_hull_meV_per_atom": 36, "magnetic_order": "antiferromagnetic"}, "run_times": {"this_property": ["Our DFT code, r²SCAN single point with Bader charges (22 atoms, 256 k-points, spin-polarised): 43 min on 32 vCPUs (Intel Xeon)."]}}